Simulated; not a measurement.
{"formula": "Sr2PdZn3Ge4", "space_group": "P-4m2", "property": "relaxed structure and formation energy", "method": {"name": "r²SCAN", "program": "dft", "known_error": "On alloys and other crystals with few anions or none in our tests, it missed measured formation enthalpies by 0.05 eV per atom and volumes by 1.5% on average. Its competing phases and elements may have used any of our builds. Put on one zero, their energies agreed within 0.13 meV per atom in nine of ten, but about one magnetic run in fifty ended in another state."}, "notes": ["A learned potential took the relaxation's first steps, and DFT finished it. No distortion of lower symmetry was looked for, except any that an order of spins or orbitals brings, so the crystal may be unstable against one.", "The hull is built from a list of measured and predicted phases of these elements, in the same method. Most of those were relaxed by a learned potential and then loosely by DFT, which in a few left the potential's cell as it was.", "In our tests the cohesive energies of 22 transition metals missed by 0.4 eV per atom on average, and a compound carries its elements' errors in proportion.", "The states at the Fermi level are averaged over about 0.1 eV.", "A label such as Zn1 counts that element's sites, in the structure's order.", "Our list of phases has no other structure of this formula, so none was compared."], "values": {"formation_energy_eV_per_atom": -0.471, "energy_above_hull_meV_per_atom": 35, "cohesive_energy_eV_per_atom": 3.23, "band_gap_eV": 0.0, "states_at_fermi_level_per_eV_per_atom": 0.32, "unenhanced_sommerfeld_coefficient_mJ_per_K2_per_mol_of_atoms": 0.75, "density_g_per_cm3": 6.34, "volume_Å3_per_atom": 20.12, "magnetic_order": "none", "dimensions_of_bonding": 3, "is_polar": false, "nearest_neighbours_Å": {"Zn–Ge": 2.51, "Pd–Ge": 2.56, "Sr–Zn": 3.34}, "neighbours": {"Sr": "6 Zn (4 at 3.34 and 2 at 3.39 Å), 8 Ge (4 at 3.35 and 4 at 3.43 Å) and 2 Pd at 3.39 Å [1 more Ge at 3.91 Å]", "Pd": "4 Ge at 2.56 Å, 4 Zn at 3.10 Å and 4 Sr at 3.39 Å", "Zn1": "4 Ge at 2.56 Å, 4 Pd at 3.10 Å and 4 Sr at 3.39 Å", "Zn2": "5 Ge (1 at 2.51 and 4 at 2.60 Å) and 4 Sr at 3.34 Å", "Ge1 and Ge2": "4 Zn at 2.60 Å, 4 Ge at 3.10 Å and 4 Sr at 3.43 Å [distorted cuboctahedron]", "Ge3": "3 Zn (1 at 2.51 and 2 at 2.56 Å), 2 Pd at 2.56 Å and 4 Sr at 3.35 Å [1 more Sr at 3.91 Å]"}, "lowest_mixture_of_other_formulas": [{"formula": "SrZn2Ge2", "space_group": "P4/nmm", "share_of_atoms": 0.625, "formation_energy_eV_per_atom": -0.422, "structure_is_by_analogy": true}, {"formula": "Sr2PdGe3", "space_group": "Fmmm", "share_of_atoms": 0.15, "formation_energy_eV_per_atom": -0.753, "structure_is_from": "Alexandria"}, {"formula": "SrPdGe3", "space_group": "I4mm", "share_of_atoms": 0.125, "formation_energy_eV_per_atom": -0.561, "structure_is_from": "the Materials Project"}, {"formula": "PdZn", "space_group": "P4/mmm", "share_of_atoms": 0.1, "formation_energy_eV_per_atom": -0.596, "structure_is_from": "the Materials Project"}], "energy_above_that_mixture_meV_per_atom": 35}, "structure": {"cell": {"a": 4.39, "c": 10.441}, "sites": [["Sr", "2g", 0, 0.5, 0.2479], ["Pd", "1a", 0, 0, 0], ["Zn", "1b", 0.5, 0.5, 0], ["Zn", "2g", 0, 0.5, 0.6328], ["Ge", "1c", 0.5, 0.5, 0.5], ["Ge", "1d", 0, 0, 0.5], ["Ge", "2g", 0, 0.5, 0.8731]], "relaxed_in": "r²SCAN", "before_relaxation": {"source": "a calculated one from the Alexandria database", "space_group": "P-4m2", "cell": {"a": 4.403, "c": 10.659}, "sites": [["Sr", "2g", 0, 0.5, 0.247], ["Pd", "1a", 0, 0, 0], ["Zn", "1b", 0.5, 0.5, 0], ["Zn", "2g", 0, 0.5, 0.6353], ["Ge", "1c", 0.5, 0.5, 0.5], ["Ge", "1d", 0, 0, 0.5], ["Ge", "2g", 0, 0.5, 0.8724]]}}, "notes_on_the_results": {"notes": ["The formation energy is relative to fcc Sr (ferromagnetic in r²SCAN, unlike the real metal; the moments lower that metal by about 8 meV per Sr atom), fcc Pd (ferromagnetic in r²SCAN, unlike the real metal; the moments lower that metal by about 10 meV per Pd atom), hcp Zn and diamond Ge.", "No lower state came from starting with parallel spins."]}, "run_times": {"relaxation_and_ground_state": ["The learned potential PET-MAD, first guess at the structure, which DFT may not use (10 atoms): 10 s on 4 vCPUs (Intel Xeon).", "r²SCAN single point, 5 runs (10 atoms): from 14 s (64 k-points, spin-polarised) to 28 s (192 k-points, spin-polarised, light settings) on 4 vCPUs (AMD EPYC), summing to 1.8 min.", "r²SCAN relaxation, 2 runs (10 atoms): 8 s (196 k-points, 5 steps) and 19 s (432 k-points, 6 steps) on 16 vCPUs (AMD EPYC).", "r²SCAN single point with band energies (10 atoms, 256 k-points, bands at 115 k-points): 15 s on 16 vCPUs (AMD EPYC).", "Together these used 19 vCPU-minutes."]}}